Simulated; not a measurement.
{"formula": "K2Ba3I8", "space_group": "C2/m", "property": "Bader charges", "method": {"name": "r²SCAN+rVV10, with Bader's analysis of the density", "program": "our DFT code", "known_error": "In our tests on over 100 crystals, our DFT code's and VASP's mean charges of an element differed by 0.01 e in the median, and by about 0.3 e at most, in perchlorates, where our DFT code's match a calculation with all the electrons."}, "notes": ["A Bader charge is not an oxidation state: in a salt it's usually smaller, and in an alloy it also counts how the atoms share the space.", "Our own script averages the atoms' charges, and gives any maximum of the density on a bond between two like atoms of a non-metal or metalloid to those atoms.", "The values leave out spin–orbit coupling.", "The remaining notes are on the crystal's structure and ground state.", "The gap of a halide in r²SCAN+rVV10 is typically 25 to 35% too narrow, by our tests.", "With spin–orbit coupling a gap in r²SCAN+rVV10 is usually too narrow, so it needn't be nearer the real one than the gap without."], "structure": {"cell": {"a": 17.54, "b": 10.001, "c": 8.45, "beta": 109.58}, "sites": [["K", "4i", 0.2646, 0, 0.848], ["Ba", "2a", 0, 0, 0], ["Ba", "4h", 0, 0.2622, 0.5], ["I", "4i", 0.1143, 0, 0.4221], ["I", "4i", 0.3808, 0, 0.5814], ["I", "8j", 0.1211, 0.2337, 0.9108]], "relaxed_in": "r²SCAN+rVV10", "starting_structure": "a calculated one from the Alexandria database"}, "values": {"mean_charges_e": {"K": 0.86, "Ba": 1.5, "I": -0.78}, "mean_basin_volumes_Å3": {"K": 23.9, "Ba": 29.5, "I": 60.6}}, "ground_state": {"method": "r²SCAN+rVV10", "program": "our DFT code", "energy_above_hull_meV_per_atom": 97, "magnetic_order": "none"}, "notes_on_the_results": {"notes": ["The basins leave out 11% of the cell, where the density is under 0.001 electrons per bohr³."]}, "run_times": {"this_property": ["Our DFT code, r²SCAN+rVV10 single point with Bader charges (13 atoms, 60 k-points): 10 s on 16 vCPUs (AMD EPYC)."]}}